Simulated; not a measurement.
{"fragment": "Ni(CH2CHCH)Cp", "formula": "NiC8H9", "abbreviations": {"Cp": "cyclopentadienyl, C5H5"}, "face": "Ni₂Al₃(10-11)", "about": "Part of a network of reactions for the thermal atomic layer deposition of Ni2Al3 on itself. The slab was cut from the crystal at rev-vdW-DF2's lattice (a = 4.023, c = 4.895 Å), and is 8.5 Å thick, with its lowest 56% of atoms held and Al outermost. In rev-vdW-DF2 it had the lowest surface energy of 27 endings of 9 low-index faces that aren't polar, each in its smallest cell, at chemical potentials midway between those of the film's equilibria with its two neighbouring solids. In rev-vdW-DF2's tests of this slab with Cl, CO and an adatom, a finer k-mesh than the energies' moved an energy of adsorption by up to 0.01 eV (0.9%), a wider cell (where the site was the same) by 0.01 eV (0.9%), and more held layers by 0.04 eV (2.9%), where the percentages are of those energies' mean size.", "method": "Plane-wave PAW DFT. rev-vdW-DF2 made the structures and vibrations, from starts that learned potentials proposed, and r²SCAN+rVV10, optB88-vdW and RPBE are single points on those structures. optB88-vdW is close kin to rev-vdW-DF2, so their agreement shows little, and RPBE has no dispersion, so it binds large fragments too weakly. A star marks what is adsorbed. Each fragment is alone in its cell on a clean face, where a film that grows is crowded and rough. Energies are electronic, with no zero-point energy unless they say so. The slab is Al60Ni30, with its lowest 50 atoms held, in a cell of 1.21 nm² by 25 Å, with a dipole correction. Its k-mesh is 2×2 shifted for structures and 3×3 for energies, which are extrapolated from a Gaussian smearing of 0.2 eV. Each energy had a search for lower electronic states. rev-vdW-DF2's also tested for a magnet, and the other methods have spin only where it found one. Free molecules and solids were relaxed in rev-vdW-DF2 too, in cells and meshes of their own, and each method has one cutoff for them and the slab. Atoms count as bonded within 1.22 times the sum of their covalent radii plus 0.1 Å, and hollows of different stacking aren't told apart. Wavenumbers are with the slab held still, so by the reduced mass the stretch of a bond to one of its atoms is too low, by up to about half where that atom is much the lighter.", "search": "The learned potential PET-MAD relaxed 112 starts, which were made by docking it at random sites. It then tried 96 changes to the lowest. Another learned potential relaxed 144 more starts. DFT relaxed 6 of the proposed structures.", "known_errors": ["Against 9 binding energies of H, O and small molecules on Ru, Rh and Ir, derived from measurements, the mean absolute error was 0.33 eV (29% of the mean size) in rev-vdW-DF2, 0.49 (43%) in r²SCAN+rVV10, 0.33 (29%) in optB88-vdW and 0.29 (25%) in RPBE. In rev-vdW-DF2, all of them were too strong. RPBE's error is mostly that of NH₃ and two alkanes, which it binds too weakly or not at all. In rev-vdW-DF2, 7 differences between them of over 0.2 eV (0.61 on average) were 25% off, and 100% had the right sign. So rev-vdW-DF2 missed our pass mark (0.2 eV and 25%, with differences under 50% off and 85% right in sign). Trends between faces are barely tested. No measured case had a halogen, a precursor or a large ligand, or was on Mo or a compound.", "In all 26 whole reactions that were checked against tabulated enthalpies (of metal halides, carbonyls and RuO₄), all four methods put the way from the gaseous precursor to the film too far uphill, by a mean 1.6 to 1.9 eV a molecule (47% to 57% of the mean size). Their spread doesn't show this error, and how it's shared among the steps is unknown.", "A random 75 early fragments were searched again, about three times as hard and from another seed. In rev-vdW-DF2 that found a state over 0.1 eV lower (3% of a mean formation energy) in 6 of them, by at most 0.8 eV. The larger ones among them had had about 50 to 65 starts on PET-MAD, where later ones have 112."], "first_starts_that_became_something_else_on_PET-MAD": {"Ni(Cp)* + CH2CHCH*": 13, "Ni(CH2CHCH)* + (Cp)*": 4, "NiH(cyclo[CCHCHCHCH])(CH2CHCH)*": 1}, "formation_energy_eV": {"reaction": "Ni(solid) + 8 CH4(g) → Ni(CH2CHCH)(Cp)* + 11.5 H2(g)", "rev-vdW-DF2": 6.76, "r²SCAN+rVV10": 7.81, "optB88-vdW": 6.56, "RPBE": 8.82, "range": "2.26 eV, 30% of their mean size (1.25 eV without RPBE)", "signs": "agree"}, "in_rev-vdW-DF2": {"bonded": "Ni to 4 Al; C to 1 Al (×3)", "bonds_to_the_slab_Å": {"Ni1–Al(s)": [2.31, 2.4, 2.42, 2.54], "C10–Al(s)": [2.18], "C12–Al(s)": [2.09], "C16–Al(s)": [2.08]}, "own_bonds_Å": {"C2–C4": 1.39, "Ni1–C6": 2.15, "C4–C6": 1.44, "Ni1–C8": 2.19, "C6–C8": 1.42, "C2–C10": 1.44, "C8–C10": 1.47, "Ni1–C12": 2.06, "C12–C14": 1.38, "C14–C16": 1.47}, "bader_charge_e": -3.19, "bader_charges_e": {"Ni1": -1.19, "C2": -0.08, "C4": -0.06, "C6": -0.11, "C8": -0.16, "C10": -0.45, "C12": -0.66, "C14": -0.04, "C16": -0.57}, "work_function_eV": {"clean": 3.87, "with_it": 3.96}, "largest_move_of_a_slab_atom_Å": 0.53, "poses_and_their_eV_above_it_on_the_structures_mesh": [["Ni to 4 Al; C to 1 Al (×3)", 0.0], ["Ni to 4 Al; C to 1 Al (×3)", 0.12], ["Ni to 4 Al and 1 Ni; C to 1 Al (×5)", 0.37]], "structure_Å": "Ni1 0.00 0.00 1.56; C2 2.73 1.63 2.83; H3 3.78 1.91 2.69; C4 2.27 0.45 3.39; H5 2.89 -0.37 3.74; C6 0.83 0.50 3.48; H7 0.22 -0.15 4.10; C8 0.41 1.71 2.87; H9 -0.57 2.17 2.98; C10 1.61 2.45 2.43; H11 1.65 3.54 2.45; C12 -0.77 -1.79 2.21; H13 0.09 -2.37 2.61; C14 -1.99 -2.26 2.64; H15 -2.00 -3.16 3.27; C16 -3.32 -1.78 2.26; H17 -4.12 -2.17 2.90; H18 -3.37 -0.67 2.24; Al(s) 1.64 -0.72 -0.06; Al(s) -1.42 1.07 -0.06; Al(s) 1.17 1.91 0.37; Al(s) -0.90 -1.59 0.14; Al(s) -3.73 -2.23 0.27"}, "doubts": ["Some of these results are doubtful; see the notes after them."], "notes_on_the_results": {"doubts": ["In DFT 3 of its 6 starts didn't stay whole, and the lowest of those became Ni(CH2CHCH)* + (Cp)*, so this minimum may be a high and short-lived one, whose energy is no guide to how strongly the face binds it."]}, "run_times": ["a search for a fragment's poses with the learned potential PET-MAD (108 atoms): 1,200 s on 16 vCPUs (AMD EPYC).", "relaxations with a learned potential, and not DFT (108 atoms): 29 s on one shared H100.", "rev-vdW-DF2 relaxation of a slab, 7 runs (90 to 108 atoms): 31 to 657 s each on 16 vCPUs (AMD EPYC, Intel Xeon).", "rev-vdW-DF2 single point on a slab, with a search for lower electronic states, 3 runs (90 to 108 atoms): 43 to 981 s each on 16 vCPUs (Intel Xeon).", "r²SCAN+rVV10 single point on a slab, with a search for lower electronic states, 2 runs (90 to 108 atoms): 135 to 488 s each on 16 vCPUs (AMD EPYC, Intel Xeon).", "optB88-vdW single point on a slab, with a search for lower electronic states, 2 runs (90 to 108 atoms): 32 to 83 s each on 16 vCPUs (AMD EPYC, Intel Xeon).", "RPBE single point on a slab, with a search for lower electronic states, 2 runs (90 to 108 atoms): 42 to 57 s each on 16 vCPUs (AMD EPYC, Intel Xeon).", "rev-vdW-DF2 force constants of an adsorbate by finite differences in the DFT code, 3 runs (108 atoms): 432 to 642 s each on 16 vCPUs (AMD EPYC, Intel Xeon)."]}